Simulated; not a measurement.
{"formula": "Ti2FeCu", "space_group": "P4/mmm", "property": "magnetic ground state among collinear orders", "method": {"name": "r²SCAN", "program": "dft", "known_error": "On metals of V to Ni other than oxides and halides in our tests, it told rightly whether a magnet has a net moment or is an antiferromagnet in 82 of 96, made strong magnets' net moments 14% too large on average, and gave moments to 13 of 22 that have no magnetic order. Its competing phases and elements may have used any of our builds. Put on one zero, their energies agreed within 0.13 meV per atom in nine of ten, but about one magnetic run in fifty ended in another state."}, "notes": ["The moments are spins alone, and a site's is that within a sphere whose radius is about 0.4 of its atom's shortest bond.", "The polarisation is averaged over about 0.1 eV.", "Moments that are too large can reverse the polarisation's sign, as they do in iron.", "r²SCAN puts the magnetic metals Cr, Fe and Co too low in energy beside many of their compounds, so one that has been made can seem unstable, most of all where that element is among its competing phases.", "In our tests r²SCAN made most magnetic metals' net moments too large, a few by over half. A weak moment can be several times too large, and even a large one may not be real."], "caution": "Some of these results are doubtful; see the notes after them.", "values": {"magnetic_order": "ferrimagnetic", "kind_of_order_is_decided_in_this_method": true, "net_moment_μB_per_formula_unit": 0.25, "magnetisation_T": 0.052, "site_moments_μB": {"Ti": 0.66, "Fe": -1.79, "Cu": 0.09}, "spin_polarisation_at_fermi_level_percent": 11, "list_of_orders": [{"order": "the ground state's order (spins opposed in all of the Fe–Ti pairs at 2.59 Å, none of the Fe–Fe pairs at 3.04 Å, none of the Ti–Ti pairs at 3.13 Å and none of the Fe–Fe pairs at 6.00 Å)", "energy_meV_per_magnetic_atom": 0}, {"order": "spins opposed in all of the Fe–Ti pairs at 2.59 Å, none of the Fe–Fe pairs at 3.04 Å, all of the Ti–Ti pairs at 3.13 Å and all of the Fe–Fe pairs at 6.00 Å", "energy_meV_per_magnetic_atom": 37}, {"order": "spins opposed in half of the Fe–Fe pairs at 3.04 Å and none at 6.00 Å (no moment on Ti and 1.2 μB on Fe)", "energy_meV_per_magnetic_atom": 188}]}, "structure": {"cell": {"a": 3.046, "c": 5.992}, "sites": [["Ti", "2g", 0, 0, 0.2392], ["Fe", "1c", 0.5, 0.5, 0], ["Cu", "1d", 0.5, 0.5, 0.5]], "relaxed_in": "r²SCAN", "starting_structure": "a calculated one from the Materials Project"}, "ground_state": {"method": "r²SCAN", "program": "dft", "energy_above_hull_meV_per_atom": 30}, "notes_on_the_results": {"notes": ["By their coarse meshes of k-points, the list's energies can be several meV off.", "This is the lowest state found from 19 collinear starts. The list's distances and energies, per Fe, are from rougher runs with fewer k-points, on the structure relaxed from parallel spins. Some spins of a parallel start turned over by themselves, so there is no relaxed parallel state to compare with. The list leaves out further states, from +194 up."]}}